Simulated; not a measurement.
{"step": "Ta(NH2)(HI)I3* → Ta(NH2)I3* + HI*", "face": "ε-TaN(10-11)", "about": "Part of a network of reactions for the thermal atomic layer deposition of TaN on itself. The slab was cut from the crystal at rev-vdW-DF2's lattice (a = 5.210, c = 2.913 Å), and is 9.2 Å thick, with its lowest 58% of atoms held and N outermost. In rev-vdW-DF2 it had the lowest surface energy of 12 endings with the film's own formula, of 4 low-index faces that aren't polar, each in its smallest cell. In rev-vdW-DF2's tests of this slab with Cl, CO and an adatom, a finer k-mesh than the energies' moved an energy of adsorption by up to 0.02 eV (0.7%), a wider cell (where the site was the same) by 0.006 eV (0.3%), and more held layers by 0.03 eV (1.1%), where the percentages are of those energies' mean size. Vibrations are taken on a rigid slab, so by the reduced mass the stretch of a bond to one of its N, other than H's, can be a quarter or more too low. The film is taken to be this form of the crystal, though it may grow in another, or be amorphous.", "method": "Plane-wave PAW DFT in our DFT code. rev-vdW-DF2 made the structures and vibrations, from starts that learned potentials proposed, and r²SCAN+rVV10, optB88-vdW and RPBE are single points on those structures. optB88-vdW is close kin to rev-vdW-DF2, so their agreement shows little, and RPBE has no dispersion, so it binds large fragments too weakly. A star marks what is adsorbed. Each fragment is alone in its cell on a clean face, where a film that grows is crowded and rough. Energies are electronic, with no zero-point energy unless they say so. The slab is Ta48N48, with its lowest 56 atoms held, in a cell of 1.12 nm² by 27.5 Å, with a dipole correction. Its k-mesh is 2×2 shifted for structures and 3×3 shifted for energies, which are extrapolated from a Gaussian smearing of 0.2 eV. Each energy had a search for lower electronic states. rev-vdW-DF2's also tested for a magnet, and the other methods have spin only where it found one. Wavenumbers are with the slab held still, so by the reduced mass the stretch of a bond to one of its atoms is too low, by up to about half where that atom is much the lighter. Reactants and products are each at their lowest found, and apart, from runs that aren't among those timed here. Atoms count as bonded within 1.22 times the sum of their covalent radii plus 0.1 Å, and hollows of different stacking aren't told apart.", "search": "The learned potential PET-MAD began 18 scans and 40 guesses with the bonds half made, and refined the lowest, which it also tried at 24 other places. Another learned potential climbed from 32 copies of the lowest tops. DFT tried 3 of the lowest paths, and a lower one may exist. Moves between sites and conformers are taken to be faster than the step. One calculator jumped between all these structures, which is the likely cause of any warning on its trajectory's energy.", "known_errors": ["Against 15 barriers of small molecules on Ru, Rh, Ir and NiAl, derived from measurements (three are those of functionals that match molecular beams, one of them RPBE), the mean absolute error was 0.41 eV (46% of the mean size) in rev-vdW-DF2, 0.50 (55%) in r²SCAN+rVV10, 0.35 (39%) in optB88-vdW and 0.16 (18%) in RPBE. On average rev-vdW-DF2 put the 7 from the gas 0.56 eV (77%) too low, the 5 splittings on the surface 0.29 eV (31%) too low and the 3 recombinations 0.28 eV (22%) too high. In rev-vdW-DF2, 29 differences between them of over 0.2 eV (0.87 on average) were 58% off, and 86% had the right sign. So rev-vdW-DF2 missed our pass mark (0.2 eV and 25%, with differences under 50% off and 85% right in sign). RPBE met it. Trends between faces are barely tested. No measured case had a halogen, a precursor or a large ligand, or was on Mo or a silicide.", "In all 26 whole reactions that were checked against tabulated enthalpies (of metal halides, carbonyls and RuO₄), all four methods put the way from the gaseous precursor to the film too far uphill, by a mean 1.6 to 1.9 eV a molecule (47% to 57% of the mean size). Their spread doesn't show this error, and how it's shared among the steps is unknown.", "A random 162 steps were searched again on PET-MAD alone, about three times as hard and from another seed. In rev-vdW-DF2 its top was over 0.1 eV lower (about 14% of a typical barrier) in 24, and that much higher in 11. Only 10 of the lower ones were converged saddles that lead to the products, and those were at most 0.5 eV lower.", "As a test of the program alone, VASP made r²SCAN+rVV10 single points on the same structures for 1099 steps of smaller fragments without spin. Its barriers differed from our DFT code's by a mean 0.004 eV (0.6% of their mean size), and by at most 0.03."], "outcome": "The top is a saddle that was converged on DFT's forces, with a negative curvature along its mode. DFT relaxations from its two sides gave the structures before and after it. Those could stop at 0.05 eV/Å, so either may be a shelf and no true minimum.", "top_above_the_reactants_eV": {"rev-vdW-DF2": 0.2, "r²SCAN+rVV10": 0.24, "optB88-vdW": 0.2, "RPBE": -0.06, "range": "0.30 eV, 171% of their mean size (0.04 eV without RPBE)"}, "reaction_energy_eV": {"rev-vdW-DF2": -1.2, "r²SCAN+rVV10": -1.24, "optB88-vdW": -1.15, "RPBE": -0.9, "range": "0.34 eV, 30% of their mean size (0.09 eV without RPBE)", "signs": "agree"}, "rates": {"about": "By transition-state theory, at kT/h over the highest in free energy of the top and the two sides, with no tunnelling, diffusion or count of equivalent paths. Where two fragments meet, a constant is per site, and is to be multiplied by both coverages. The adsorbate's atoms vibrate harmonically on a rigid slab, with imaginary modes and those under 50 cm⁻¹ raised to that, which understates the entropy of what is loosely bound.", "°C": [200, 300, 400], "forward": {"rev-vdW-DF2_zero_point_change_to_the_top_eV": -0.01, "rev-vdW-DF2_prefactor_over_the_top_at_300_°C_per_s": "3.3e+12", "log10_rate_constant_per_s": {"rev-vdW-DF2": [10.4, 10.8, 11.1], "r²SCAN+rVV10": [10.1, 10.5, 10.8], "optB88-vdW": [10.5, 10.8, 11.1], "RPBE": [13.0, 13.1, 13.1], "range": [2.9, 2.6, 2.3], "range_without_RPBE": [0.4, 0.3, 0.3]}}, "backward": {"rev-vdW-DF2_zero_point_change_to_the_top_eV": 0.02, "rev-vdW-DF2_prefactor_over_the_top_at_300_°C_per_s": "6.3e+12", "log10_rate_constant_per_s": {"rev-vdW-DF2": [-2.4, 0.3, 2.2], "r²SCAN+rVV10": [-3.1, -0.3, 1.7], "optB88-vdW": [-1.8, 0.8, 2.6], "RPBE": [3.4, 5.2, 6.4], "range": [6.5, 5.5, 4.7], "range_without_RPBE": [1.3, 1.1, 0.9]}}}, "in_rev-vdW-DF2": {"apart": {"Ta(NH2)(HI)I3*": "Ta to 1 N and 2 Ta; I to 1 Ta (×2); N to 1 Ta", "Ta(NH2)I3*": "Ta to 2 N and 4 Ta; I to 2 Ta; I to 1 Ta (×2); N to 1 Ta", "HI*": "I to 2 Ta"}, "along_the_path": {"before": {"eV_against_the_top_on_the_structures_mesh": -0.21, "parting_Ta1–I2_Å": 3.06, "bonded": "Ta to 1 N and 2 Ta; I to 1 Ta (×2); N to 1 Ta"}, "top": {"eV_against_the_top_on_the_structures_mesh": 0.0, "parting_Ta1–I2_Å": 3.98, "bonded": "Ta to 1 N and 2 Ta; I to 2 Ta; I to 1 Ta; N to 1 Ta"}, "after": {"eV_against_the_top_on_the_structures_mesh": -1.48, "parting_Ta1–I2_Å": 4.56, "bonded": "Ta to 1 N and 2 Ta; H to 2 Ta; I to 1 Ta; I to 2 Ta; N to 1 Ta"}}, "at_the_top": {"bonds_to_the_slab_Å": {"Ta1–N(s)": [1.95], "Ta1–Ta(s)": [2.9, 3.04], "I5–Ta(s)": [3.16, 3.26], "I6–Ta(s)": [2.86], "N7–Ta(s)": [2.21]}, "own_bonds_Å": {"I2–H3": 1.64, "Ta1–I4": 2.83, "Ta1–I5": 3.03, "Ta1–I6": 2.86, "Ta1–N7": 2.16, "N7–H8": 1.03, "N7–H9": 1.03}, "bader_charge_e": -0.4, "bader_charges_e": {"Ta1": 1.62, "I2": 0.06, "H3": -0.07, "I4": -0.49, "I5": -0.49, "I6": -0.49, "N7": -1.29, "H8": 0.38, "H9": 0.37}, "work_function_eV": {"clean": 4.28, "with_it": 4.35}, "d_band_centre_of_the_bonded_atoms_when_clean_eV": 0.88, "largest_move_of_a_slab_atom_Å": 0.17, "wavenumbers_cm-1": "17i 14 24 25 34 46 54 62 74 79 102 106 116 150 185 215 247 279 374 497 633 722 804 1498 2136 3318 3396", "structure_Å": "Ta1 0.00 0.00 1.54; I2 -1.14 -0.20 5.34; H3 -2.36 0.65 6.04; I4 1.36 -1.81 3.22; I5 2.55 1.58 1.99; I6 -1.82 2.14 2.06; N7 -1.52 -1.53 1.63; H8 -1.32 -2.26 2.32; H9 -2.51 -1.27 1.73; Ta(s) 0.22 0.59 -1.29; Ta(s) -1.09 -1.99 -0.49; N(s) 0.74 -1.00 0.04; Ta(s) 2.16 3.16 -0.83; Ta(s) 4.26 0.64 -0.49; Ta(s) -1.02 3.16 -0.49"}}, "notes": ["Past the top further bonds part, to give Ta(NH2)I3* + H* + I*, so the path doesn't end at the equation's products, and any backward rate follows only from detailed balance.", "In RPBE the top lies below the reactants or the products, so the barrier is only the rise to the higher of those."], "run_times": ["a search for a fragment's poses with the learned potential PET-MAD (105 atoms): 1,477 s on 16 vCPUs (Intel Xeon).", "a search for a step's saddles with the learned potential PET-MAD (105 atoms): 2,572 s on 16 vCPUs (AMD EPYC).", "rev-vdW-DF2 search for a saddle and its ends in our DFT code, with the learned potential PET-MAD choosing the steps, 2 runs (105 atoms): 1,610 to 2,190 s each on 16 vCPUs (AMD EPYC).", "rev-vdW-DF2 relaxation of a slab in our DFT code (96 atoms): 72 s on 16 vCPUs (AMD EPYC).", "rev-vdW-DF2 single point on a slab in our DFT code, with a search for lower electronic states, 3 runs (96 to 105 atoms): 88 to 686 s each on 16 vCPUs (AMD EPYC, Intel Xeon).", "r²SCAN+rVV10 single point on a slab in our DFT code, with a search for lower electronic states, 2 runs (96 to 105 atoms): 280 to 320 s each on 16 vCPUs (AMD EPYC).", "optB88-vdW single point on a slab in our DFT code, with a search for lower electronic states, 2 runs (96 to 105 atoms): 127 to 381 s each on 16 vCPUs (Intel Xeon).", "RPBE single point on a slab in our DFT code, with a search for lower electronic states, 2 runs (96 to 105 atoms): 103 to 144 s each on 16 vCPUs (Intel Xeon).", "searches for saddles and their ends with a learned potential, and not DFT (105 atoms): 38 s on one shared H100.", "rev-vdW-DF2 force constants of an adsorbate by finite differences in our DFT code, 2 runs (105 atoms): 856 to 2,206 s each on 16 vCPUs (Intel Xeon)."]}